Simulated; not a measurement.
{"formula": "K2PbBr6", "space_group": "P2_1/c", "property": "Bader charges", "method": {"name": "r²SCAN+rVV10, with Bader's analysis of the density", "program": "our DFT code", "known_error": "In our tests on over 100 crystals, our DFT code's and VASP's mean charges of an element differed by 0.01 e in the median, and by about 0.3 e at most, in perchlorates, where our DFT code's match a calculation with all the electrons."}, "notes": ["A Bader charge is not an oxidation state: in a salt it's usually smaller, and in an alloy it also counts how the atoms share the space.", "Our own script averages the atoms' charges, and gives any maximum of the density on a bond between two like atoms of a non-metal or metalloid to those atoms.", "The values leave out spin–orbit coupling.", "The remaining notes are on the crystal's structure and ground state.", "The gap of a halide in r²SCAN+rVV10 is typically 25 to 35% too narrow, by our tests."], "structure": {"cell": {"a": 7.364, "b": 7.643, "c": 12.75, "beta": 124.52}, "sites": [["K", "4e", 0.2752, 0.0733, 0.7519], ["Pb", "2a", 0, 0, 0], ["Br", "4e", 0.174, 0.0034, 0.2524], ["Br", "4e", 0.2324, 0.7029, 0.0334], ["Br", "4e", 0.3414, 0.1999, 0.0415]], "relaxed_in": "r²SCAN+rVV10", "starting_structure": "a calculated one from the Alexandria database"}, "values": {"mean_charges_e": {"K": 0.86, "Pb": 1.44, "Br": -0.53}, "mean_basin_volumes_Å3": {"K": 22.1, "Pb": 18.5, "Br": 38.8}}, "ground_state": {"method": "r²SCAN+rVV10", "program": "our DFT code", "energy_above_hull_meV_per_atom": 41, "magnetic_order": "none"}, "run_times": {"this_property": ["Our DFT code, r²SCAN+rVV10 single point with Bader charges (18 atoms, 72 k-points): 20 s on 16 vCPUs (Intel Xeon)."]}}